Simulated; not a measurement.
{"formula": "HfMo2", "space_group": "Fd-3m", "property": "relaxed structure and ground state", "method": {"name": "PBE+D3", "program": "dft", "in_general": "The crystal is relaxed with density functional theory in a plane-wave PAW code, using PBE+D3, with spin. That is PBE, a GGA functional, with the D3(BJ) correction for dispersion forces. DFT starts from a learned potential's guess (PET-MAD or PET-OMat) where that lies near the starting structure, and from the starting structure too where the guess goes far. A few collinear magnetic orders are tried wherever a moment survives, and the relaxation keeps the starting symmetry unless such an order lowers it. All this is at 0 K, for perfectly ordered crystals, without zero-point energy, spin–orbit coupling or a Hubbard U."}, "values": {"volume_Å3_per_atom": 17.62, "density_g_per_cm3": 11.64, "formation_energy_eV_per_atom": -0.139, "band_gap_eV": 0.0, "magnetic_order": "none"}, "structure": {"origin_choice": 2, "cell": {"a": 7.505}, "sites": [["Hf", "8a", 0.125, 0.125, 0.125], ["Mo", "16d", 0.5, 0.5, 0.5]], "relaxed_in": "PBE+D3", "starting_structure": "a measured one from the Crystallography Open Database", "before_relaxation": {"space_group": "Fd-3m", "origin_choice": 2, "cell": {"a": 7.545}, "sites": [["Hf", "8a", 0.125, 0.125, 0.125], ["Mo", "16d", 0.5, 0.5, 0.5]]}}, "measured": ["Measured at an unlisted temperature: a = 7.545 Å (Rapp, Journal of the Less-Common Metals 21, 27, 1970; COD 1522747). The relaxed volume is 1.6% smaller."], "notes_on_the_results": {"notes": ["Relaxed HfMo₂: space group Fd-3m, 6 atoms in the primitive cell, 17.62 Å³ per atom, 11.64 g/cm³", "Neighbours: Hf has 12 Mo at 3.11 Å and 4 Hf at 3.25 Å. Mo has 6 Mo at 2.65 Å and 6 Hf at 3.11 Å [icosahedron].", "Formation energy: −0.139 eV per atom, from hcp Hf (space group P6_3/mmc) and bcc Mo (space group Im-3m).", "Magnetism: no moments. No lower state came from starting with parallel spins.", "Band gap (PBE+D3): none, so it is a metal. The density of states at the Fermi level, averaged over about 0.1 eV, is 0.51 per eV per atom."]}, "run_times": {"this_calculation": ["PBE+D3 single point, 5 runs (6 atoms): from 5 s (7×7×7 k-mesh, light settings) to 8 s (1,024 k-points) on 4 vCPUs (AMD EPYC), summing to 34 s.", "PBE+D3 relaxation (6 atoms, 7×7×7 k-mesh, 5 steps): 9 s on 4 vCPUs (AMD EPYC).", "PBE+D3 single point with band energies (6 atoms, 432 k-points, bands at 83 k-points): 16 s on 4 vCPUs (Intel Xeon).", "s-dftd3, D3 dispersion energies at several volumes (6 atoms): 1 s on 4 vCPUs (AMD EPYC).", "Together these used 4.0 vCPU-minutes."]}}